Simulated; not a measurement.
{"property": "hyperfine couplings of a paramagnetic defect, as ESR and ENDOR would see them", "host": "wurtzite AlN", "formula": "AlN", "defect": "Mn on a site of Al", "symbol": "Mn_Al", "charge": 1, "spin_S": "3/2", "method": "Every coupling is calculated by DFT, and not measured, in the plane-wave PAW program VASP 6.6.1 (a patched build), with the tensors as in Szász, Hornos, Marsman and Gali (Phys. Rev. B 88, 075202). Each is under its method's name: the screened hybrid HSE06; DD-PBE0, an unscreened hybrid with a share of 1/ε∞ = 0.236 of exact exchange (with ε∞ from r²SCAN in our DFT code); the meta-GGA r²SCAN; or the GGA PBEsol. With less exact exchange a trapped carrier tends to spread further. The cell has 160 sites, on r²SCAN's lattice from our DFT code, with the Γ point alone, a cutoff of 400 eV and the PAW files Al_GW, Mn_pv and N. The starting structure and the spin came from an earlier search over sites, shapes and spins, in r²SCAN and HSE06 in our DFT code. HSE06 relaxed it at that spin, aiming at forces under 0.05 eV/Å. Each method was then made self-consistent at that one structure and spin, from HSE06's orbitals. To show the one k-point's error, which is probably smaller in the hybrids, PBEsol was also run on a 2×2×2 Monkhorst–Pack mesh. The contact term includes VASP's perturbative term for the core's polarisation at Mn and N, which VASP finds with a GGA's potential in every method. It leaves out the frozen core's polarisation at Al. No zero-field splitting is given, since this method can't give one for spins on heavier atoms or on separate anions. The calculation is scalar-relativistic, with no spin–orbit coupling, and so has no g shift and no orbital term. It has no vibrations either. Nuclear spins, moments and abundances are from EasySpin's table, after Stone (IAEA INDC(NDS)-0658 and 0650).", "lab_check": "For transition-metal guests' own nuclei, the method missed its check against 28 measured couplings: HSE06's median error in a coupling's size was 39%, with 8 within 30%. DD-PBE0's was 39%, r²SCAN's 51% and PBEsol's 48%. Even the 16 d³ and d⁵ ions of V to Fe, which have little orbital moment, were all too small in size in HSE06, by 30 to 57%. The 5 d⁷ and d⁸ ions of Co, Ni and Cu, whose orbital term is left out, were all too large, by 15 to 216%. For nuclei other than transition-metal guests' own, the method passed its check against 73 measured couplings of 45 centres: HSE06's median error in a coupling's size was 7%, with 65 within 30%. DD-PBE0's was 7%, r²SCAN's 10% and PBEsol's 19%. HSE06's median error in 16 measured quadrupole couplings' sizes was 8%, and 58 of 71 centres had the point group of their source's model. Signs weren't checked, and many of the measured values were read from abstracts or from others' tables. Another 8 measured centres have no finished calculation.", "known_error": "In tests in HSE06 on a few centres, the largest coupling of the atom with the most spin changed by up to 7% in a cell twice as large (5 centres, in SiC, AlN, Si₃N₄ and HfO₂), by up to 3% with a higher cutoff and finer grids (9 centres), and by under 1% when relaxed further (10). In the first two of those tests, weaker couplings changed by up to 11% and 6%. All of those were at the Γ point. For five more centres in smaller cells of InGaZnO₄, In₂O₃ and ZnO, three of them at a mean-value point, the higher cutoff and finer grids changed none by over 4%. In narrower gaps the spin reaches further, and the errors are larger: for Se⁺ in Si, in PBEsol, 512 sites on a mesh changed the nearest Si's coupling by about 20%, and a weaker one by over a factor of two. Each PAW file was tested on a few small radicals or free ions, against all-electron X2C in PySCF in the same functional, with the coupling's operator by our own code. Each isotope below has VASP's error in a for the worst test with s-like spin, and for the worst with pure p or d spin, whose a comes from polarisation alone, where there was such a test. Those errors are percentages of the all-electron HSE06 value, and a positive one lies on the side away from zero. With p or d spin, much of r²SCAN's and PBEsol's difference from HSE06 in a is this error in the core's treatment, so b and the atoms' spins compare the functionals more fairly. The field gradients weren't tested in that way. Quadrupole couplings of B, Zn, Ga, Ge and In may be somewhat off. Searching 61 defects again, with three times the random moves, found a lower state at 7 of their 183 stable charges (4%).", "definitions": "Couplings are for H = S·A·I, with the state's whole spin S, and include the sign of the isotope's magnetic moment. The isotropic part a is the contact term. The axial part b is half of the dipolar principal value of largest size, so an axial tensor has a + 2b along its axis and a − b across it. At g = 2, 28.0 MHz splits a line by 1 mT. Vzz is the electric field gradient's principal value of largest size, and η is |Vxx − Vyy|/|Vzz|. In the methods other than HSE06, b and Vzz are from the principal values whose axes lie nearest to HSE06's. An atom's spin is the net spin, in electrons, of all the space that is nearer to it than to any other atom, so a vacancy's is shared among its neighbours. The parts by angular momentum are those within its PAW sphere, which misses much of a diffuse orbital and can take in some of a neighbour's. Places are in Å from the defect's middle. They and the axes are in the Cartesian frame of the primitive cell below. A small v is a vacancy.", "notes": ["Spin lies in the d shell of Mn. Except in high-spin d⁵ and octahedral d³, the missing orbital term can change its couplings by up to a factor of three, or even their sign.", "The quadrupole coupling of Al may be somewhat too small, through its PAW file."], "structure_in_HSE06": {"in_words": "One Mn lies on a 4-fold site of Al, with 4 N at 1.87 to 1.90 Å.", "atoms_as_element_x_y_z_spin": ["Mn 0.00 0.00 0.00 3.06", "N -1.55 -0.90 -0.53 -0.09", "N -0.01 -0.01 1.88 -0.08", "N 1.54 -0.97 -0.53 0.03", "N -0.06 1.83 -0.53 0.03"]}, "spin_on_all_atoms_by_element": {"HSE06": {"Al": 0.09, "Mn": 3.06, "N": -0.14}, "DD-PBE0": {"Al": 0.09, "Mn": 3.03, "N": -0.12}, "r²SCAN": {"Al": 0.1, "Mn": 2.84, "N": 0.05}, "PBEsol": {"Al": 0.13, "Mn": 2.66, "N": 0.21}, "PBEsol on the mesh": {"Al": 0.13, "Mn": 2.66, "N": 0.21}}, "isotopes": {"⁵⁵Mn": {"I": "5/2", "γ/2π_MHz/T": 10.529, "Q_barn": 0.33, "natural_abundance_percent": 100.0, "tests_on_radicals": {"with pure d spin": {"all_electron_a_in_HSE06_MHz": -291, "VASP's_error_percent": {"HSE06": -9, "r²SCAN": 13, "PBEsol": 0}}}}, "²⁷Al": {"I": "5/2", "γ/2π_MHz/T": 11.103, "Q_barn": 0.1466, "natural_abundance_percent": 100.0, "tests_on_radicals": {"with s-like spin": {"all_electron_a_in_HSE06_MHz": 640, "VASP's_error_percent": {"HSE06": -1, "r²SCAN": -5, "PBEsol": 0}}, "with pure p spin": {"all_electron_a_in_HSE06_MHz": -118, "VASP's_error_percent": {"HSE06": 4, "r²SCAN": 11, "PBEsol": -4}}, "VASP's_error_in_b_in_HSE06_percent": 0}}, "¹⁴N": {"I": "1", "γ/2π_MHz/T": 3.078, "Q_barn": 0.02044, "natural_abundance_percent": 99.632, "tests_on_radicals": {"with s-like spin": {"all_electron_a_in_HSE06_MHz": 127, "VASP's_error_percent": {"HSE06": 2, "r²SCAN": 13, "PBEsol": 5}}, "with pure p spin": {"all_electron_a_in_HSE06_MHz": 26.2, "VASP's_error_percent": {"HSE06": 6, "r²SCAN": 67, "PBEsol": 22}}, "VASP's_error_in_b_in_HSE06_percent": 3}}}, "about_the_shells": "No symmetry was imposed on the runs. The approximate point group has those of the crystal's operations that keep the nearby atoms within 0.07 Å (0.2 Å in a flexible network, if its bonds match), and the main spins and their couplings within 15%, in HSE06 or on a mesh if one was run. Spins and tensors are averaged over it, since the supercell and its k-point often have less symmetry than the defect. Where they split like nuclei by more than that, the group found is too low. A shell is the nuclei of one element that lie about as far from the defect's middle and whose principal values match within about 5% of the largest, by symmetry or by chance. Its values are their mean, and its place, neighbours and axis are those of one of them. Only the defect's own atoms, those with the most spin and the most strongly coupled are given, and none that lies nearly as close to the defect's image in the next cell. The values are for one frozen structure, whose spin can be gathered on fewer atoms than ESR finds. A real centre that hops or tunnels between like distortions shows their average, and one on another of the host's sites may differ.", "approximate_point_group": "Cs", "shells": [{"nucleus": "⁵⁵Mn", "count": 1, "role": "the defect's own and the one with the most spin in HSE06", "place_Å": "0.00 0.00 0.00", "neighbours": "4 N at 1.87 to 1.90 Å", "spin_on_each_atom": {"HSE06": 3.057, "DD-PBE0": 3.028, "r²SCAN": 2.844, "PBEsol": 2.662, "PBEsol on the mesh": 2.657}, "spin_in_its_sphere_in_HSE06": {"s": 0.02, "p": 0.024, "d": 2.964}, "isotropic_a_MHz": {"HSE06": -89.1, "DD-PBE0": -90.8, "r²SCAN": -69.3, "PBEsol": -87.6, "PBEsol on the mesh": -87.4}, "core's_part_of_a_in_HSE06_MHz": -251, "axial_b_MHz": {"HSE06": -25.7, "DD-PBE0": -25.8, "r²SCAN": -24.1, "PBEsol": -25.7, "PBEsol on the mesh": -25.8}, "principal_values_in_HSE06_MHz": [-140, -71.6, -55.1], "axis_of_b_in_HSE06": "0.53 0.30 0.79", "quadrupole_coupling_eQVzz/h_MHz": {"HSE06": 74.4, "DD-PBE0": 74.2, "r²SCAN": 68.9, "PBEsol": 69.5, "PBEsol on the mesh": 69.7}, "η_in_HSE06": 0.88}, {"nucleus": "²⁷Al", "count": 2, "place_Å": "-1.56 -2.74 0.06", "from_the_nearest_atom_with_the_most_spin_Å": 3.15, "neighbours": "4 N at 1.87 to 1.93 Å", "spin_on_each_atom": {"HSE06": 0.009, "DD-PBE0": 0.009, "r²SCAN": 0.011, "PBEsol": 0.013, "PBEsol on the mesh": 0.013}, "spin_in_its_sphere_in_HSE06": {"s": 0.003, "p": 0.004}, "isotropic_a_MHz": {"HSE06": 8.93, "DD-PBE0": 8.99, "r²SCAN": 9.6, "PBEsol": 10.3, "PBEsol on the mesh": 10.1}, "axial_b_MHz": {"HSE06": 0.92, "DD-PBE0": 0.93, "r²SCAN": 0.95, "PBEsol": 1.0, "PBEsol on the mesh": 1.01}, "principal_values_in_HSE06_MHz": [10.8, 8.13, 7.89], "axis_of_b_in_HSE06": "0.31 0.93 -0.18", "quadrupole_coupling_eQVzz/h_MHz": {"HSE06": 4.4, "DD-PBE0": 4.4, "r²SCAN": 4.15, "PBEsol": 4.17, "PBEsol on the mesh": 4.15}, "η_in_HSE06": 0.56}, {"nucleus": "¹⁴N", "count": 2, "place_Å": "-1.55 -0.90 -0.53", "from_the_nearest_atom_with_the_most_spin_Å": 1.87, "neighbours": "1 Mn at 1.87 Å and 3 Al at 1.93 to 1.95 Å", "spin_on_each_atom": {"HSE06": -0.085, "DD-PBE0": -0.077, "r²SCAN": -0.024, "PBEsol": 0.016, "PBEsol on the mesh": 0.016}, "spin_in_its_sphere_in_HSE06": {"s": -0.005, "p": -0.073}, "isotropic_a_MHz": {"HSE06": -3.38, "DD-PBE0": -3.21, "r²SCAN": -1.76, "PBEsol": -1.95, "PBEsol on the mesh": -2.0}, "core's_part_of_a_in_HSE06_MHz": 1.64, "axial_b_MHz": {"HSE06": -2.57, "DD-PBE0": -2.48, "r²SCAN": -1.91, "PBEsol": -1.53, "PBEsol on the mesh": -1.54}, "principal_values_in_HSE06_MHz": [-8.51, -1.51, -0.1], "axis_of_b_in_HSE06": "0.80 0.46 0.38", "quadrupole_coupling_eQVzz/h_MHz": {"HSE06": 2.22, "DD-PBE0": 2.2, "r²SCAN": 2.01, "PBEsol": 1.75, "PBEsol on the mesh": 1.75}, "η_in_HSE06": 0.2}, {"nucleus": "²⁷Al", "count": 2, "place_Å": "1.56 -0.93 2.52", "from_the_nearest_atom_with_the_most_spin_Å": 3.11, "neighbours": "4 N at 1.87 to 1.94 Å", "spin_on_each_atom": {"HSE06": 0.007, "DD-PBE0": 0.007, "r²SCAN": 0.009, "PBEsol": 0.011, "PBEsol on the mesh": 0.011}, "spin_in_its_sphere_in_HSE06": {"s": 0.002, "p": 0.004, "d": 0.001}, "isotropic_a_MHz": {"HSE06": 6.43, "DD-PBE0": 6.45, "r²SCAN": 6.88, "PBEsol": 7.03, "PBEsol on the mesh": 7.02}, "axial_b_MHz": {"HSE06": 0.91, "DD-PBE0": 0.92, "r²SCAN": 0.94, "PBEsol": 1.01, "PBEsol on the mesh": 1.01}, "principal_values_in_HSE06_MHz": [8.26, 5.66, 5.38], "axis_of_b_in_HSE06": "0.67 -0.36 0.65", "quadrupole_coupling_eQVzz/h_MHz": {"HSE06": 4.57, "DD-PBE0": 4.58, "r²SCAN": 4.33, "PBEsol": 4.39, "PBEsol on the mesh": 4.38}, "η_in_HSE06": 0.69}, {"nucleus": "²⁷Al", "count": 2, "place_Å": "1.54 -2.76 0.06", "from_the_nearest_atom_with_the_most_spin_Å": 3.16, "neighbours": "4 N at 1.87 to 1.89 Å", "spin_on_each_atom": {"HSE06": 0.013, "DD-PBE0": 0.013, "r²SCAN": 0.014, "PBEsol": 0.017, "PBEsol on the mesh": 0.017}, "spin_in_its_sphere_in_HSE06": {"s": 0.002, "p": 0.004, "d": 0.003}, "isotropic_a_MHz": {"HSE06": 6.26, "DD-PBE0": 6.34, "r²SCAN": 6.73, "PBEsol": 7.75, "PBEsol on the mesh": 7.97}, "axial_b_MHz": {"HSE06": 0.82, "DD-PBE0": 0.83, "r²SCAN": 0.83, "PBEsol": 0.88, "PBEsol on the mesh": 0.88}, "principal_values_in_HSE06_MHz": [7.91, 5.73, 5.15], "axis_of_b_in_HSE06": "-0.16 0.96 -0.23", "quadrupole_coupling_eQVzz/h_MHz": {"HSE06": -2.47, "DD-PBE0": -2.48, "r²SCAN": -2.44, "PBEsol": -2.46, "PBEsol on the mesh": -2.41}, "η_in_HSE06": 0.86}, {"nucleus": "²⁷Al", "count": 1, "place_Å": "-1.57 -0.91 -2.48", "from_the_nearest_atom_with_the_most_spin_Å": 3.08, "neighbours": "4 N at 1.87 to 1.95 Å", "spin_on_each_atom": {"HSE06": 0.004, "DD-PBE0": 0.004, "r²SCAN": 0.005, "PBEsol": 0.006, "PBEsol on the mesh": 0.006}, "spin_in_its_sphere_in_HSE06": {"s": 0.002, "p": 0.002}, "isotropic_a_MHz": {"HSE06": 5.24, "DD-PBE0": 5.23, "r²SCAN": 5.48, "PBEsol": 5.62, "PBEsol on the mesh": 5.6}, "axial_b_MHz": {"HSE06": 0.84, "DD-PBE0": 0.85, "r²SCAN": 0.86, "PBEsol": 0.88, "PBEsol on the mesh": 0.89}, "principal_values_in_HSE06_MHz": [6.93, 4.4, 4.38], "axis_of_b_in_HSE06": "0.45 0.26 0.86", "quadrupole_coupling_eQVzz/h_MHz": {"HSE06": 7.53, "DD-PBE0": 7.53, "r²SCAN": 7.22, "PBEsol": 7.26, "PBEsol on the mesh": 7.22}, "η_in_HSE06": 0.03}, {"nucleus": "²⁷Al", "count": 1, "place_Å": "-1.60 -0.92 2.53", "from_the_nearest_atom_with_the_most_spin_Å": 3.13, "neighbours": "4 N at 1.87 to 1.94 Å", "spin_on_each_atom": {"HSE06": 0.006, "DD-PBE0": 0.006, "r²SCAN": 0.007, "PBEsol": 0.008, "PBEsol on the mesh": 0.009}, "spin_in_its_sphere_in_HSE06": {"s": 0.002, "p": 0.003}, "isotropic_a_MHz": {"HSE06": 4.73, "DD-PBE0": 4.69, "r²SCAN": 4.77, "PBEsol": 4.22, "PBEsol on the mesh": 4.32}, "axial_b_MHz": {"HSE06": 0.82, "DD-PBE0": 0.83, "r²SCAN": 0.83, "PBEsol": 0.85, "PBEsol on the mesh": 0.84}, "principal_values_in_HSE06_MHz": [6.38, 3.96, 3.85], "axis_of_b_in_HSE06": "-0.63 -0.36 0.69", "quadrupole_coupling_eQVzz/h_MHz": {"HSE06": 4.9, "DD-PBE0": 4.91, "r²SCAN": 4.66, "PBEsol": 4.81, "PBEsol on the mesh": 4.85}, "η_in_HSE06": 0.56}, {"nucleus": "²⁷Al", "count": 2, "place_Å": "1.54 -0.93 -2.47", "from_the_nearest_atom_with_the_most_spin_Å": 3.05, "neighbours": "4 N at 1.87 to 1.94 Å", "spin_on_each_atom": {"HSE06": 0.004, "DD-PBE0": 0.004, "r²SCAN": 0.005, "PBEsol": 0.007, "PBEsol on the mesh": 0.007}, "spin_in_its_sphere_in_HSE06": {"s": 0.001, "p": 0.001, "d": 0.001}, "isotropic_a_MHz": {"HSE06": 3.57, "DD-PBE0": 3.6, "r²SCAN": 3.82, "PBEsol": 4.5, "PBEsol on the mesh": 4.42}, "axial_b_MHz": {"HSE06": 0.81, "DD-PBE0": 0.81, "r²SCAN": 0.81, "PBEsol": 0.84, "PBEsol on the mesh": 0.85}, "principal_values_in_HSE06_MHz": [5.19, 2.86, 2.66], "axis_of_b_in_HSE06": "-0.45 0.26 0.86", "quadrupole_coupling_eQVzz/h_MHz": {"HSE06": 5.88, "DD-PBE0": 5.89, "r²SCAN": 5.77, "PBEsol": 5.83, "PBEsol on the mesh": 5.8}, "η_in_HSE06": 0.27}], "agreement_between_methods": {"about": "Each is against HSE06. The overlap is 1 − Σ|s − s′|/Σ(|s| + |s′|) over all atoms, and is 1 where their spins are the same. The counts and the mean are over the shells above that have a principal value of 5 MHz or more in HSE06, and the mean is of the changes' sizes, in the principal value whose axis lies nearest to that of HSE06's largest. DD-PBE0 has nearly HSE06's share of exact exchange in this host, so their agreement is little test.", "DD-PBE0": {"overlap_of_the_atoms'_spins": 0.99, "shells_with_the_same_sign_of_a": "8 of 8", "same_strongest_shell": true, "mean_change_in_the_largest_principal_value_percent": 1}, "r²SCAN": {"overlap_of_the_atoms'_spins": 0.93, "shells_with_the_same_sign_of_a": "8 of 8", "same_strongest_shell": true, "mean_change_in_the_largest_principal_value_percent": 10}, "PBEsol": {"overlap_of_the_atoms'_spins": 0.88, "shells_with_the_same_sign_of_a": "8 of 8", "same_strongest_shell": true, "mean_change_in_the_largest_principal_value_percent": 15}}, "host_crystal": {"space_group": "P6_3mc", "primitive_cell_Å": ["3.1071 0.0000 0.0000", "-1.5536 2.6908 0.0000", "0.0000 0.0000 4.9789"], "supercell_matrix": [[-4, 0, 0], [1, -2, 2], [2, 5, 0]], "nearest_image_Å": 12.4}, "run_times": ["a rough start in PBEsol or PBEsol+U, an HSE06 relaxation, and the couplings in HSE06 and then in the three other methods, and in PBEsol on a mesh, in VASP (160 atoms): 9,184 s on 16 vCPUs (Intel Xeon)."]}